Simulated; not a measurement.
{"formula": "C11H12N2O9", "space_group": "P-1", "property": "relaxed structure and formation energy", "method": {"name": "r²SCAN+rVV10", "program": "dft", "known_error": "On molecular and organic crystals with hydrogen in our tests, none with a Hubbard U, it put 14 formation energies 0.1 eV per atom below their measured enthalpies, and made volumes 5% too small, on average. Its competing phases and elements may have used any of our builds. Put on one zero, their energies agreed within 0.13 meV per atom in nine of ten, but about one magnetic run in fifty ended in another state."}, "notes": ["The hull is built from a list of measured and predicted phases of these elements, in the same method. Most of those were relaxed by a learned potential and then loosely by DFT, which in a few left the potential's cell as it was.", "The formation energy leaves out zero-point energy, which matters with so much hydrogen.", "The cohesive energy is relative to free atoms, and not to free molecules.", "An organic compound can lie far above the hull and still keep, since its bonds change only over high barriers.", "The groups are judged by their atoms' distances, and leave out bonds to metals.", "A label such as C1 counts that element's sites, in the structure's order.", "The formation energy is relative to graphite, H₂ molecules, O₂ molecules and N₂ molecules.", "Our list of phases has no other structure of this formula, so none was compared.", "In a crystal of molecules, the gap in r²SCAN+rVV10 was typically 35 to 45% narrower than by G₀W₀ in our tests."], "structure": {"cell": {"a": 6.302, "b": 9.598, "c": 10.391, "alpha": 79.38, "beta": 79.33, "gamma": 83.82}, "sites": [["C", "2i", 0.0538, 0.1722, 0.0729], ["C", "2i", 0.2235, 0.7447, 0.3601], ["C", "2i", 0.2395, 0.1638, 0.9589], ["C", "2i", 0.2341, 0.8757, 0.3956], ["C", "2i", 0.2335, 0.617, 0.4531], ["C", "2i", 0.2571, 0.2928, 0.177], ["C", "2i", 0.2478, 0.6289, 0.5858], ["C", "2i", 0.2497, 0.8814, 0.5256], ["C", "2i", 0.256, 0.7598, 0.621], ["C", "2i", 0.2632, 0.4976, 0.6836], ["C", "2i", 0.4467, 0.285, 0.0655], ["H", "2i", 0.0408, 0.92, 0.9097], ["H", "2i", 0.0518, 0.7309, 0.9498], ["H", "2i", 0.1546, 0.3912, 0.1559], ["H", "2i", 0.1846, 0.1711, 0.8644], ["H", "2i", 0.2274, 0.9717, 0.322], ["H", "2i", 0.2479, 0.4198, 0.5048], ["H", "2i", 0.27, 0.7677, 0.7212], ["H", "2i", 0.3121, 0.2902, 0.2709], ["H", "2i", 0.3008, 0.4195, 0.8618], ["H", "2i", 0.3423, 0.0652, 0.9776], ["H", "2i", 0.4467, 0.8114, 0.913], ["H", "2i", 0.541, 0.3774, 0.0472], ["O", "2i", 0.1328, 0.1733, 0.1929], ["O", "2i", 0.2042, 0.86, 0.1482], ["O", "2i", 0.1873, 0.632, 0.188], ["O", "2i", 0.2341, 0.4911, 0.4203], ["O", "2i", 0.2629, 0.1245, 0.4776], ["O", "2i", 0.2702, 0.3788, 0.652], ["O", "2i", 0.2723, 0.516, 0.8039], ["O", "2i", 0.2713, 0.0202, 0.6805], ["O", "2i", 0.3713, 0.2811, 0.944], ["N", "2i", 0.2042, 0.7449, 0.2228], ["N", "2i", 0.2618, 0.018, 0.564]], "relaxed_in": "r²SCAN+rVV10", "before_relaxation": {"source": "a measured one from the Crystallography Open Database", "space_group": "P-1", "cell": {"a": 6.685, "b": 9.735, "c": 10.553, "alpha": 79.47, "beta": 80.15, "gamma": 82.99}, "sites": [["C", "2i", 0.0617, 0.1715, 0.0733], ["C", "2i", 0.2289, 0.7322, 0.3686], ["C", "2i", 0.2368, 0.1626, 0.9663], ["C", "2i", 0.2373, 0.8617, 0.4043], ["C", "2i", 0.2377, 0.6106, 0.4608], ["C", "2i", 0.2478, 0.2852, 0.1822], ["C", "2i", 0.255, 0.6185, 0.5886], ["C", "2i", 0.2546, 0.8696, 0.5321], ["C", "2i", 0.2635, 0.748, 0.6242], ["C", "2i", 0.2674, 0.4897, 0.687], ["C", "2i", 0.4248, 0.2797, 0.077], ["H", "2i", 0.0183, 0.9072, 0.9188], ["H", "2i", 0.0253, 0.7428, 0.9476], ["H", "2i", 0.1628, 0.3724, 0.1636], ["H", "2i", 0.1868, 0.1654, 0.8848], ["H", "2i", 0.2314, 0.943, 0.3426], ["H", "2i", 0.2429, 0.4227, 0.4888], ["H", "2i", 0.275, 0.7533, 0.7098], ["H", "2i", 0.2957, 0.2836, 0.2642], ["H", "2i", 0.3054, 0.4347, 0.8498], ["H", "2i", 0.3198, 0.0744, 0.9845], ["H", "2i", 0.4844, 0.8038, 0.9012], ["H", "2i", 0.4996, 0.3609, 0.0692], ["O", "2i", 0.1302, 0.1702, 0.1937], ["O", "2i", 0.1969, 0.8454, 0.1612], ["O", "2i", 0.2122, 0.6244, 0.1948], ["O", "2i", 0.2337, 0.4849, 0.4255], ["O", "2i", 0.2526, 0.1094, 0.4887], ["O", "2i", 0.2678, 0.3738, 0.6588], ["O", "2i", 0.2805, 0.5103, 0.8038], ["O", "2i", 0.2869, 0.0048, 0.682], ["O", "2i", 0.3583, 0.2774, 0.9549], ["N", "2i", 0.2107, 0.7337, 0.2326], ["N", "2i", 0.2645, 0.0034, 0.5704]]}}, "values": {"formation_energy_eV_per_atom": -0.37, "energy_above_hull_meV_per_atom": 414, "cohesive_energy_eV_per_atom": 4.72, "band_gap_eV": 2.14, "gap_is_direct": true, "least_direct_gap_eV": 2.14, "density_g_per_cm3": 1.74, "volume_Å3_per_atom": 8.9, "magnetic_order": "none", "covalent_groups_of_non_metals_per_formula_unit": {"C4H8O2": 1, "C7H4N2O7": 1}, "dimensions_of_bonding": 0, "is_polar": false, "nearest_neighbours_Å": {"H–O": 1.02, "C–H": 1.08, "O–N": 1.23, "C–O": 1.24, "C–C": 1.38}, "neighbours": {"C1, C3, C6 and C11": "2 H at 1.09 to 1.10 Å (109 to 110° apart), 1 O at 1.43 to 1.44 Å and 1 C at 1.51 Å (O–C–C 110 to 111°)", "C2 and C8": "2 C at 1.38 to 1.42 Å and 1 N at 1.45 Å", "C4 and C9": "1 H at 1.08 to 1.09 Å and 2 C at 1.38 to 1.39 Å (C–C–C 119°)", "C5": "1 O at 1.31 Å and 2 C at 1.42 Å", "C7": "3 C (1 at 1.38, 1 at 1.42 and 1 at 1.47 Å)", "C10": "2 O at 1.24 and 1.31 Å (123° apart) and 1 C at 1.47 Å", "H1, H2, H3, H4, H5, H7, H8, H10, H11 and H12": "1 C at 1.08 to 1.10 Å", "H6 and H9": "1 O at 1.02 to 1.03 Å, facing 1 O at 1.51 to 1.54 Å (O–H···O 153 to 173°)", "O1 and O9": "2 C at 1.43 to 1.44 Å (110 to 111° apart)", "O2, O3, O5 and O8": "1 N at 1.23 Å", "O4 and O7": "1 H at 1.02 to 1.03 Å and 1 C at 1.31 Å", "O6": "1 C at 1.24 Å", "N1 and N2": "2 O at 1.23 Å (124° apart) and 1 C at 1.45 Å"}, "lowest_mixture_of_other_formulas": [{"formula": "NH4HCO3", "space_group": "Pccn", "share_of_atoms": 0.588, "formation_energy_eV_per_atom": -0.965, "structure_is_from": "the Materials Project"}, {"formula": "C", "share_of_atoms": 0.235}, {"formula": "CO2", "space_group": "Pa-3", "share_of_atoms": 0.088, "formation_energy_eV_per_atom": -1.384, "structure_is_from": "the Materials Project"}, {"formula": "H2O", "space_group": "R-3", "share_of_atoms": 0.088, "formation_energy_eV_per_atom": -1.067, "structure_is_from": "the Materials Project"}], "energy_above_that_mixture_meV_per_atom": 414}, "measured": ["Measured at an unlisted temperature: a = 6.685 Å, b = 9.735 Å, c = 10.553 Å, α = 79.47°, β = 80.15° and γ = 82.99° (Journal of the Chemical Society, Perkin Transactions 2, 1999; COD 7213057). The relaxed volume is 8.6% smaller. In the measured cell, the relaxed fractional coordinates put every atom but H within 0.20 Å of its measured place, and every H within 0.37 Å. A measured place of H is often rough, above all where it was found with X-rays, which hardly see H and put it too near the atom that it is bonded to. One C atom's 2 nearest C in the measured crystal lie at a mean of 1.39 Å, and in the relaxed one the same atoms lie at a mean of 1.42 Å. Either the calculation or the measurement may be at fault, since published coordinates are often much less sure than the cell."], "notes_on_the_results": {"notes": ["DFT reaches this structure both by itself and after a learned potential has taken the relaxation's first steps. No distortion of lower symmetry was looked for, except any that an order of spins or orbitals brings, so the crystal may be unstable against one.", "Its volume ends 9% smaller than in the measured structure from which it began. The calculation leaves out thermal and zero-point expansion.", "The strongest bonds, judged by their lengths, form separate C₇H₄O₇N₂ and C₄H₈O₂ groups, and the shortest contact between those is H–O at 1.51 Å. Between atoms other than H it is O–O at 2.53 Å.", "No moments survive from a start with parallel spins.", "The band gap is direct, at the zone-boundary point k = (0.5, 0, 0.5). The valence bands are as high at the zone-boundary point k = (0.5, 0.5, 0.5), to within 0.01 eV. The conduction bands are as low at the zone-boundary point k = (0.5, 0, 0), to within 0.01 eV. Here k is in the reciprocal axes of the conventional cell."]}, "run_times": {"relaxation_and_ground_state": ["The learned potential PET-MAD, first guess at the structure, which DFT may not use (68 atoms): 80 s on 4 vCPUs (AMD EPYC).", "r²SCAN+rVV10 single point, 2 runs (68 atoms, 18 k-points, spin-polarised): 10 to 15 s each on 16 vCPUs (AMD EPYC).", "r²SCAN+rVV10 relaxation, 5 runs (68 atoms): from 12 s (12 k-points, 2 steps) to 49 s (18 k-points, 18 steps) on 16 vCPUs (AMD EPYC), summing to 2.2 min.", "r²SCAN+rVV10 single point with band energies, 2 runs (68 atoms, 18 k-points): 14 s (bands at 30 k-points) and 27 s (bands at 75 k-points) on 16 vCPUs (AMD EPYC).", "Together these used 58 vCPU-minutes."]}}